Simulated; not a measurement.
{"formula": "Y2W2O9", "space_group": "P-1", "property": "band gap", "method": {"name": "HSE06, without phonons or spin–orbit coupling, but for the values that name the coupling", "program": "dft"}, "notes": ["The change that spin–orbit coupling makes to the gap is from HSE06 made self-consistent with it.", "Coordinates of k are in the reciprocal axes of the conventional cell."], "caution": "The crystal's structure or ground state is in some doubt; see the notes after the results.", "values": {"band_gap_eV": 4.48, "gap_type": "direct", "valence_top_at": "zone-boundary point k = (0, 0, 0.5)", "conduction_bottom_at": "zone-boundary point k = (0, 0, 0.5)", "least_direct_gap_eV": 4.48, "band_gap_with_spin_orbit_eV": 4.46, "least_direct_gap_with_spin_orbit_eV": 4.46}, "structure": {"cell": {"a": 6.655, "b": 7.011, "c": 7.319, "alpha": 71.07, "beta": 84.46, "gamma": 82.77}, "sites": [["Y", "2i", 0.115, 0.2855, 0.3795], ["Y", "2i", 0.3508, 0.7381, 0.8445], ["W", "2i", 0.227, 0.2655, 0.9451], ["W", "2i", 0.3416, 0.7933, 0.3661], ["O", "2i", 0.0047, 0.7573, 0.9058], ["O", "2i", 0.1342, 0.6451, 0.3753], ["O", "2i", 0.1736, 0.4913, 0.7473], ["O", "2i", 0.1847, 0.9096, 0.5441], ["O", "2i", 0.2349, 0.0583, 0.8519], ["O", "2i", 0.3172, 0.4303, 0.0895], ["O", "2i", 0.3516, 0.0687, 0.2201], ["O", "2i", 0.4585, 0.303, 0.4685], ["O", "2i", 0.4645, 0.741, 0.1412]], "relaxed_in": "r²SCAN", "starting_structure": "a calculated one from the Materials Project"}, "ground_state": {"method": "r²SCAN", "program": "dft", "energy_above_hull_meV_per_atom": 42, "band_gap_eV": 3.45, "band_gap_with_spin_orbit_eV": 3.42, "magnetic_order": "none"}, "notes_on_the_results": {"notes": ["The remaining notes are on the crystal's structure and ground state.", "Learned potentials relaxed some other structures of this formula and put them higher, and DFT didn't calculate them, so one may still be lower."], "on_the_method": {"known_error": "In our tests on 35 oxides of early transition metals to which it gave over 4 eV, HSE06's gap was always wider than the measured one, mostly an edge of absorption, by 1.0 eV on average."}}, "run_times": {"this_property": ["HSE06 single point with band energies, 2 runs (26 atoms): 20 s (18 k-points, bands at 1 k-point) and 39 s (3×3×3 k-mesh, bands at 7 k-points) on 16 vCPUs (AMD EPYC).", "HSE06+SOC single point with band energies (26 atoms, 18 k-points, bands at 1 k-point): 76 s on 32 vCPUs (AMD EPYC).", "Together these used 56 vCPU-minutes."]}}